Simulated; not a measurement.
{"formula": "NaNi2H3S2O10", "space_group": "C2/m", "property": "relaxed structure and formation energy", "method": {"name": "r²SCAN+U (U = 2.4 eV on Ni)", "program": "dft", "known_error": "On oxides and halides with a U in our tests, it missed measured formation enthalpies by 0.03 eV per atom and volumes by 1% on average. Its competing phases and elements may have used any of our builds. Put on one zero, their energies agreed within 0.13 meV per atom in nine of ten, but about one magnetic run in fifty ended in another state."}, "notes": ["A learned potential took the relaxation's first steps, and DFT finished it. No distortion of lower symmetry was looked for, except any that an order of spins or orbitals brings, so the crystal may be unstable against one.", "The hull is built from a list of measured and predicted phases of these elements, in the same method. Most of those were relaxed by a learned potential and then loosely by DFT, which in a few left the potential's cell as it was.", "The energies of the metals with a U, and of O₂, F₂ and Cl₂, each have a shift that is fitted to measured formation enthalpies.", "A label such as H1 counts that element's sites, in the structure's order.", "The formation energy is relative to bcc Na, Ni's fitted energy, H₂ molecules, orthorhombic S₈ and O₂'s fitted energy.", "The relaxed crystal is itself among the listed phases, one from the Materials Project.", "In our tests on oxides of divalent Mn or Ni, the gap in r²SCAN with a U was mostly too narrow, by up to 1.8 eV.", "r²SCAN+U can choose the wrong magnetic order, or give one to a crystal that really has none."], "caution": "Some of these results are doubtful; see the notes after them.", "structure": {"cell": {"a": 8.59, "b": 6.171, "c": 7.33, "beta": 114.88}, "sites": [["Na", "2a", 0, 0, 0], ["Ni", "4f", 0.25, 0.25, 0.5], ["H", "2c", 0, 0, 0.5], ["H", "4i", 0.1904, 0, 0.7316], ["S", "4i", 0.4085, 0, 0.2078], ["O", "4i", 0.1528, 0, 0.5863], ["O", "4i", 0.2798, 0, 1.0011], ["O", "4i", 0.3138, 0, 0.3428], ["O", "8j", 0.0165, 0.3024, 0.2516]], "relaxed_in": "r²SCAN+U (U = 2.4 eV on Ni)", "before_relaxation": {"source": "a calculated one from the Materials Project", "space_group": "C2/m", "cell": {"a": 8.565, "b": 6.134, "c": 7.27, "beta": 114.95}, "sites": [["Na", "2a", 0, 0, 0], ["Ni", "4f", 0.25, 0.25, 0.5], ["H", "2c", 0, 0, 0.5], ["H", "4i", 0.1922, 0, 0.735], ["S", "4i", 0.4084, 0, 0.2067], ["O", "4i", 0.1533, 0, 0.5876], ["O", "4i", 0.2791, 0, 0.9991], ["O", "4i", 0.314, 0, 0.3427], ["O", "8j", 0.0165, 0.3018, 0.2504]]}}, "values": {"formation_energy_eV_per_atom": -1.541, "energy_above_hull_meV_per_atom": 0, "band_gap_eV": 3.8, "gap_is_direct": false, "least_direct_gap_eV": 4.38, "density_g_per_cm3": 3.46, "volume_Å3_per_atom": 9.79, "magnetic_order": "ferromagnetic", "kind_of_order_is_decided_in_this_method": false, "net_moment_μB_per_formula_unit": 4.0, "dimensions_of_bonding": 3, "is_polar": false, "nearest_neighbours_Å": {"H–O": 0.97, "S–O": 1.45, "Ni–O": 1.98, "Na–O": 2.4}, "neighbours": {"Na": "8 O (2 at 2.40, 4 at 2.59 and 2 at 2.81 Å)", "Ni": "6 O (2 at 1.98, 2 at 2.09 and 2 at 2.13 Å) [NiO₆ octahedron, angles 81 to 99°]", "H1": "2 O at 1.19 Å (180° apart)", "H2": "1 O at 0.97 Å, facing 1 O at 1.79 Å (O–H···O 175°)", "S": "4 O (1 at 1.45, 2 at 1.48 and 1 at 1.52 Å)", "O1": "2 H at 0.97 and 1.19 Å (111° apart) and 2 Ni at 1.98 Å (Ni–O–Ni 102°)", "O2": "1 S at 1.45 Å and 1 Na at 2.40 Å", "O3": "1 S at 1.52 Å, 2 Ni at 2.13 Å and 1 Na at 2.81 Å", "O4": "1 S at 1.48 Å, 1 Ni at 2.09 Å (S–O–Ni 127°) and 1 Na at 2.59 Å"}, "shortest_distances_of_other_pairs_Å": {"Ni–Ni": 3.09, "Na–Ni": 3.71}, "lowest_mixture_of_other_formulas": [{"formula": "NiSO4·H2O", "space_group": "C2/c", "share_of_atoms": 0.75, "formation_energy_eV_per_atom": -1.419, "structure_is_from": "the Materials Project"}, {"formula": "Na2SO4", "space_group": "Fddd", "share_of_atoms": 0.194, "formation_energy_eV_per_atom": -2.054, "structure_is_from": "the Materials Project"}, {"formula": "NiO", "space_group": "Fm-3m", "share_of_atoms": 0.056, "formation_energy_eV_per_atom": -1.234, "structure_is_from": "the Materials Project"}], "energy_above_that_mixture_meV_per_atom": -8}, "notes_on_the_results": {"notes": ["Another state ties with parallel spins, which are shown by convention.", "Through its 8 O, Na shares edges with 4 Ni and 2 S, and corners with 4 S. Through its 6 O, Ni shares edges with 2 Na and 2 Ni, and corners with 4 S. Through its 4 O, S shares an edge with 1 Na, and corners with 2 Na and 4 Ni.", "No other structure of this formula was found to lie lower.", "The magnetic order is undecided, since the lowest states are too close to rank with confidence.", "The gap depends on the order: in r²SCAN+U and on the same k-points, another state, with opposed spins and no net moment, has a gap that is 0.17 eV wider.", "Occupations of the d shells' natural orbitals, out of 1 for each spin, with U = 2.4 eV on Ni: Ni, majority 1.00 × 4, 0.99 and minority 1.00 × 3, 0.15, 0.10.", "The band gap runs from the top of the valence bands at the zone-boundary point k = (0, 0, 0.5) in the majority spin to the bottom of the conduction bands at the zone-boundary point k = (1, 0, 0) in the other. The least direct gap within one spin lies at the zone-boundary point k = (1, 0, −0.5). Here k is in the reciprocal axes of the conventional cell."]}, "run_times": {"relaxation_and_ground_state": ["The learned potential PET-OMat, first guess at the structure, which DFT may not use (18 atoms): 9 s on 4 vCPUs (Intel Xeon).", "r²SCAN+U single point, 2 runs (18 atoms, spin-polarised): 9 s (60 k-points) and 37 s (245 k-points) on 4 vCPUs.", "r²SCAN+U single point (18 atoms, 240 k-points, spin-polarised): 9 s on 16 vCPUs (AMD EPYC).", "r²SCAN+U relaxation (18 atoms, 60 k-points, spin-polarised, 6 steps): 50 s on 4 vCPUs (Intel Xeon Platinum 8259CL).", "r²SCAN+U single point, 6 runs (18 atoms, light settings): from 9 s (60 k-points) to 16 s (72 k-points, spin-polarised) on 4 vCPUs (Intel Xeon), summing to 85 s.", "r²SCAN+U single point, 11 runs (spin-polarised): from 6 s (36 atoms, 30 k-points, light settings) to 41 s (36 atoms, 120 k-points) on 16 vCPUs, summing to 2.5 min.", "r²SCAN+U single point with band energies (18 atoms, 240 k-points, bands at 108 k-points, spin-polarised): 22 s on 16 vCPUs (AMD EPYC).", "r²SCAN+U single point with band energies, 2 runs (18 atoms, 240 k-points, spin-polarised): 29 s (bands at 30 k-points) and 3.1 min (bands at 35 k-points) on 4 vCPUs.", "Together these used 76 vCPU-minutes."]}}